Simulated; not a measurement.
{"formula": "Cu3FeS4", "space_group": "P-43m", "property": "electric field gradients and quadrupole couplings", "method": {"name": "r²SCAN", "program": "dft", "known_error": "In our tests on 74 crystals, none a known magnet or with a U, 83 quadrupole couplings lay typically 10% from the measured ones, but small ones can be far off, and in four salts with nearly degenerate d orbitals Fe's Mössbauer splittings were mostly 1.6 to 3 times too large."}, "notes": ["The gradients are for atoms at rest. Vzz is the tensor's principal value of largest size. A coupling is the size of eQVzz/h, for the isotope's tabulated quadrupole moment Q (Stone, IAEA, INDC(NDS)-0833, 2021).", "The gradients are those of the magnetic state, whose order, uneven filling of the orbitals or slight distortion can give a site a gradient or an asymmetry that the structure's symmetry forbids. Where it makes a site's atoms differ, the largest is given. An NQR line leaves out the hyperfine field of that order, which would split it.", "The remaining notes are on the crystal's structure and ground state.", "Without a U, r²SCAN can turn an insulating sulfide or selenide with moments into a metal, as r²SCAN did GaV₄S₈ in our tests, though most such metals had no gap in HSE06 either.", "r²SCAN can give a metal moments that are too large, or that the real one lacks, and can choose the wrong order."], "caution": "Some of these results are doubtful; see the notes after them.", "values": {"sites": {"Cu": {"Vzz_1e21_V_per_m2": -1.4, "asymmetry": 0.0, "Vzz_axis": "along ⟨100⟩", "isotope": "63Cu", "quadrupole_coupling_size_MHz": 7.46, "highest_NQR_line_MHz": 3.73}, "Fe": {"Vzz_1e21_V_per_m2": 0.0}, "S": {"Vzz_1e21_V_per_m2": 1.82, "asymmetry": 0.0, "isotope": "33S", "quadrupole_coupling_size_MHz": 3.05, "highest_NQR_line_MHz": 1.53}}}, "structure": {"cell": {"a": 5.327}, "sites": [["Cu", "3c", 0, 0.5, 0.5], ["Fe", "1b", 0.5, 0.5, 0.5], ["S", "4e", 0.2588, 0.2588, 0.2588]], "relaxed_in": "r²SCAN", "starting_structure": "a calculated one from the Alexandria database"}, "ground_state": {"method": "r²SCAN", "program": "dft", "energy_above_hull_meV_per_atom": 49, "magnetic_order": "ferromagnetic"}, "notes_on_the_results": {"notes": ["Among the atoms of Cu, Vzz lies along 3 different directions.", "By Löwdin's projections, Cu's d orbitals hold 9.65 electrons, and dxy + dx²−y² − (dxz + dyz)/2 − dz² is +0.01, with z along the axis of Vzz. These counts move charge from anions to cations, so they compare only between sites with like neighbours, and to about 0.03 electron. A positive imbalance makes Vzz more positive, but uneven p orbitals, which aren't counted, often outweigh it.", "At S, a coarser mesh of k-points may change the gradient by up to a quarter, or by 0.04 × 10²¹ V/m² where it is small.", "The remaining notes are on the crystal's structure and ground state.", "Another structure of this formula, one from the Materials Project in space group I-42m, lies 44 meV per atom below the crystal.", "The Fe ions lie on a symmetry axis and, by a rough count from the net moment, may have their d level partly filled. Uniform strains that split it led to no clearly lower state, but no run started from a Jahn–Teller distortion that alternates from ion to ion. So r²SCAN could have missed a gap that needs such a distortion, or an order of the orbitals or charges."]}, "run_times": {"this_property": ["r²SCAN single point with electric field gradients (8 atoms, 2,916 k-points, spin-polarised): 52 s on 16 vCPUs (AMD EPYC).", "r²SCAN single point with electric field gradients (8 atoms, 1,372 k-points, spin-polarised): 1.8 min on 4 vCPUs (AMD EPYC).", "r²SCAN single point (8 atoms, 686 k-points, spin-polarised): 83 s on 4 vCPUs (AMD EPYC).", "Together these used 27 vCPU-minutes."]}}